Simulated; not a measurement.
{"formula": "Li2In2SiS6", "space_group": "Cc", "property": "relaxed structure and ground state", "method": {"name": "LAK", "program": "VASP 6.6.1", "in_general": "The crystal is relaxed with density functional theory in VASP, a plane-wave PAW code, using LAK, a meta-GGA functional, with spin. DFT starts from a learned potential's guess (PET-MAD or PET-OMat) where that lies near the starting structure, and from the starting structure too where the guess goes far. A few collinear magnetic orders are tried wherever a moment survives, and the relaxation keeps the starting symmetry unless such an order lowers it. All this is at 0 K, for perfectly ordered crystals, without zero-point energy, spin–orbit coupling, a Hubbard U or long-range dispersion forces. VASP gives the energies, forces and stresses, and our own optimiser moves the atoms and the cell, with the stress corrected for the finite cutoff."}, "structure": {"cell": {"a": 12.3, "b": 7.105, "c": 12.295, "beta": 110.28}, "sites": [["Li", "4a", 0, 0.1003, 0], ["Li", "4a", 0.2072, 0.2928, 0.656], ["In", "4a", 0.0214, 0.402, 0.3074], ["In", "4a", 0.3426, 0.0702, 0.0015], ["Si", "4a", 0.2735, 0.2337, 0.2464], ["S", "4a", 0.0148, 0.2545, 0.489], ["S", "4a", 0.2013, 0.2557, 0.0635], ["S", "4a", 0.2062, 0.012, 0.7969], ["S", "4a", 0.2236, 0.4774, 0.3176], ["S", "4a", 0.3944, 0.2286, 0.6169], ["S", "4a", 0.4563, 0.2433, 0.3048]], "relaxed_in": "LAK", "starting_structure": "a measured one from the Crystallography Open Database", "before_relaxation": {"space_group": "Cc", "cell": {"a": 12.074, "b": 7.022, "c": 12.08, "beta": 110.06}, "sites": [["Li", "4a", 0, 0.0979, 0], ["Li", "4a", 0.2106, 0.3069, 0.6538], ["In", "4a", 0.0235, 0.402, 0.3089], ["In", "4a", 0.3443, 0.0703, 0.0039], ["Si", "4a", 0.2761, 0.2326, 0.2491], ["S", "4a", 0.0171, 0.2553, 0.4912], ["S", "4a", 0.2023, 0.2611, 0.0637], ["S", "4a", 0.2066, 0.0141, 0.7994], ["S", "4a", 0.2287, 0.4776, 0.3252], ["S", "4a", 0.397, 0.2287, 0.6183], ["S", "4a", 0.4616, 0.2431, 0.3035]]}}, "values": {"volume_Å3_per_atom": 22.91, "density_g_per_cm3": 3.06, "formation_energy_eV_per_atom": -1.09, "band_gap_eV": 2.85, "least_direct_gap_eV": 2.85, "magnetic_order": "none"}, "measured": ["Measured at an unlisted temperature: a = 12.074 Å, b = 7.022 Å, c = 12.080 Å and β = 110.06° (Yin et al., Inorganic Chemistry, 2012; COD 4329223). The relaxed volume is 4.8% larger. In the measured cell, the relaxed fractional coordinates put every atom within 0.12 Å of its measured place."], "notes_on_the_results": {"notes": ["Relaxed Li₂In₂SiS₆: space group Cc, 22 atoms in the primitive cell, 22.91 Å³ per atom, 3.06 g/cm³", "Neighbours: Li1 and Li2 have 4 S at 2.52 to 2.65 Å [LiS₄, with angles of 88 to 124°]. In1 and In2 have 4 S at 2.49 to 2.55 Å [InS₄ tetrahedron, angles 96 to 119°]. Si has 4 S (2 at 2.11 and 2 at 2.12 Å) [SiS₄ tetrahedron, angles 105 to 114°]. S1 and S5 have 2 In at 2.49 to 2.51 Å and 2 Li at 2.53 to 2.55 Å. S2, S3, S4 and S6 have 1 Si at 2.11 to 2.12 Å, 1 In at 2.50 to 2.55 Å and 1 Li at 2.52 to 2.65 Å. The shortest Li–Si distance is 3.55 Å, In–Si 3.59 Å, In–In 3.77 Å, Li–Li 3.82 Å and Li–In 3.86 Å.", "DFT ends in this structure both from the starting structure and from a learned potential's guess.", "Formation energy: −1.090 eV per atom, from bcc Li (space group Im-3m), tetragonal In (space group I4/mmm), Si (space group Fd-3m) and orthorhombic S₈ (space group Fddd).", "Magnetism: no moments survive from a start with parallel spins.", "Band gap (LAK): 2.85 eV, direct, at Γ."]}, "run_times": {"this_calculation": ["The learned potential PET-MAD, first guess at the structure, which DFT may not use (22 atoms): 13 s on 4 vCPUs (AMD EPYC).", "VASP, LAK single point, 2 runs (22 atoms): 7.4 min (50 k-points) and 11 min (15 k-points, spin-polarised, light settings) on 16 vCPUs (AMD EPYC).", "VASP, LAK single point (22 atoms, 15 k-points, spin-polarised, light settings): 10 min on 4 vCPUs (Intel Xeon).", "The learned potential PET-OMat, finite-difference Hessian to precondition DFT's relaxation, 2 runs (22 atoms): 12 to 14 s each on 4 vCPUs (AMD EPYC).", "VASP, LAK relaxation, 2 runs (22 atoms): 13 min (15 k-points, 7 steps) and 20 min (9 k-points, 8 steps) on 16 vCPUs (AMD EPYC).", "VASP, LAK single point with band energies (22 atoms, 24 k-points, bands at 59 k-points): 20 min on 16 vCPUs (AMD EPYC).", "Together these used 20 vCPU-hours."]}}